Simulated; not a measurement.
{"formula": "Y3NbO7", "space_group": "C222_1", "property": "lattice thermal conductivity", "of": {"temperature_K": 300}, "method": {"name": "the phonons' Boltzmann equation with three-phonon, four-phonon and isotope scattering, and wave-like tunnelling between branches, on forces from r²SCAN", "program": "The DFT code, phono3py 4.13 and FourPhonon 1.3, with our own scripts for the force constants", "known_error": "In our test of r²SCAN near 300 K on 7 crystals with such strongly damped phonons, it was typically a factor of 1.4 from the measured value, and mostly too low."}, "notes": ["The crystal is taken as perfectly ordered, and any mixing of its elements on one kind of site, as in a solid solution, would usually lower the conductivity, and greatly if their masses differ widely.", "The conductivity is a mean over directions, for the perfect lattice as it is at 0 K, whether or not that survives to this temperature.", "The force constants were fitted to the forces in 70 randomly displaced supercells, with Born charges found by perturbation theory with r²SCAN.", "The strongest bonds set the cubic forces' share, which says little of a loosely held atom.", "The carriers' medians are weighted by the heat that each mode carries, and that of the free path needn't be the product of the other two. These medians follow whichever modes still carry the heat, so more scattering can raise them.", "Branches are counted from the lowest at each wavevector.", "The phonons' mesh has 250 wavevectors, and a listed mode's share of the heat is that of all its equivalent wavevectors together. The modes nearest Γ also stand for the longer waves that the mesh misses, so their shares, and those of the lowest frequencies, depend on the mesh. The four-phonon rates are sampled at random, so the lifetime and share of a mode that is scattered mostly that way can be far off.", "Tunnelling between branches is in the conductivity, and is left out of the shares of the heat and of the medians.", "The grains' walls are taken to scatter every phonon. The values by axis within one grain have the bulk crystal's tunnelling.", "An element's sites are numbered in the order in which the structure lists them.", "Wavevectors q are in the reciprocal axes of the conventional cell. After ≡ comes the shortest equivalent one.", "The remaining notes are on the crystal's structure and ground state.", "In a wide-gap oxide of Ti, V, Nb, Ta, Mo or W, the gap in r²SCAN is typically 0 to 15% below the measured edge of absorption, by our tests."], "caution": "Some of these results are doubtful; see the notes after them.", "structure": {"cell": {"a": 7.514, "b": 10.486, "c": 7.428}, "sites": [["Y", "4a", 0.0353, 0, 0], ["Y", "8c", 0.2322, 0.2681, 0.759], ["Nb", "4a", 0.5024, 0, 0], ["O", "4b", 0, 0.1289, 0.25], ["O", "4b", 0, 0.5691, 0.25], ["O", "4b", 0, 0.8604, 0.25], ["O", "8c", 0.1787, 0.372, 0.0447], ["O", "8c", 0.2057, 0.3769, 0.4767]], "relaxed_in": "r²SCAN", "starting_structure": "a calculated one from the Alexandria database"}, "values": {"conductivity_W_per_m_K": 2.3, "conductivity_by_axis_W_per_m_K": {"a": 2.0, "b": 2.0, "c": 2.8}, "isotopically_pure_conductivity_W_per_m_K": 2.3, "conductivity_in_100_nm_grains_W_per_m_K": 1.9, "conductivity_by_axis_within_one_100_nm_grain_W_per_m_K": {"a": 1.7, "b": 1.8, "c": 2.3}, "frequency_below_which_heat_is_carried_in_100_nm_grains_cm-1": {"50%": 79, "90%": 306}, "percent_of_heat_by_the_lowest_three_branches_in_100_nm_grains": 54, "lattice_thermal_diffusivity_mm2_per_s": 0.92, "isochoric_heat_capacity_MJ_per_m3_K": 2.46, "heat_carriers": {"median_free_path_nm": 12, "median_speed_km_per_s": 3.0, "median_lifetime_ps": 3.3, "percent_of_heat_capacity_that_carries_half_the_heat": 0.53}, "frequency_below_which_heat_is_carried_cm-1": {"50%": 60, "90%": 243}, "percent_of_heat_by_frequency_cm-1": {"0 to 50": 45, "50 to 100": 24, "100 to 150": 10, "150 to 200": 8, "200 to 250": 4, "250 to 300": 2, "300 to 350": 2, "350 to 400": 1, "over 400": 4}, "percent_of_heat_by_branch": {"1": 22, "2": 34, "3": 8, "4": 5, "5": 2, "6": 2, "7 to 66": 27}, "modes_that_carry_the_most_heat": [{"branch": 1, "at": "q = (0, 0, 1/5)", "equivalent_wavevectors": 2, "frequency_cm-1": 37, "speed_km_per_s": 4.0, "lifetime_ps": 31, "percent_of_heat": 7.7}, {"branch": 2, "at": "q = (1/5, 0, 0)", "equivalent_wavevectors": 2, "frequency_cm-1": 35, "speed_km_per_s": 3.7, "lifetime_ps": 31, "percent_of_heat": 6.6}, {"branch": 2, "at": "q = (1/5, 1/5, 0)", "equivalent_wavevectors": 4, "frequency_cm-1": 43, "speed_km_per_s": 3.4, "lifetime_ps": 16, "percent_of_heat": 4.5}, {"branch": 2, "at": "q = (0, 0, 1/5)", "equivalent_wavevectors": 2, "frequency_cm-1": 38, "speed_km_per_s": 4.1, "lifetime_ps": 15, "percent_of_heat": 4.0}, {"branch": 2, "at": "q = (0, 1/5, 0)", "equivalent_wavevectors": 2, "frequency_cm-1": 28, "speed_km_per_s": 4.2, "lifetime_ps": 22, "percent_of_heat": 3.8}, {"branch": 2, "at": "q = (0, 1/5, 1/5)", "equivalent_wavevectors": 4, "frequency_cm-1": 44, "speed_km_per_s": 3.7, "lifetime_ps": 11, "percent_of_heat": 3.5}, {"branch": 3, "at": "q = (0, 0, 1/5)", "equivalent_wavevectors": 2, "frequency_cm-1": 66, "speed_km_per_s": 6.9, "lifetime_ps": 3.3, "percent_of_heat": 2.5}, {"branch": 1, "at": "q = (0, 1/5, 1/5)", "equivalent_wavevectors": 4, "frequency_cm-1": 41, "speed_km_per_s": 3.3, "lifetime_ps": 9.3, "percent_of_heat": 2.4}], "heat_capacity_weighted_anharmonic_linewidth_percent_of_frequency": 4.6, "cubic_forces_at_classical_thermal_displacements_percent_of_harmonic": 14, "four_phonon_percent_of_heat_carrying_phonons_scattering": 25, "tunnelling_percent_of_conductivity": 33}, "ground_state": {"method": "r²SCAN", "program": "dft", "energy_above_hull_meV_per_atom": 7, "magnetic_order": "none"}, "notes_on_the_results": {"notes": ["The conductivity would be 31% higher without four-phonon scattering, and unchanged in the relaxation-time approximation.", "Our own correction for the longest sound waves, which phono3py's mesh samples poorly, gives 12% of the conductivity.", "Tunnelling isn't calculated again for the mean values without four-phonon scattering, with one isotope of each element and in grains, but is held at 0.76 W/(m K).", "By the fitted force constants, the lowest optical mode at Γ is 84 cm⁻¹, with 49% of its kinetic energy on O (44% on O4) and 48% on Y (37% on Y1 and 11% on Y2); and the lowest mode of the waves that double the cell, at the zone-boundary point q = (1, 0, 0) ≡ (0, 1, 0), is 23 cm⁻¹, with 51% of its kinetic energy on O (36% on O4) and 48% on Y (27% on Y2 and 20% on Y1). Under 40 cm⁻¹ the fit can be off by tens of cm⁻¹, and can hide a weak instability.", "At 300 K its phonons are strongly damped. Heat then also shifts their frequencies, which is left out, and can change the value by a third or more.", "In its harmonic spectrum, by frozen waves, a mode at Γ or on the zone's boundary is too soft, beside the calculation's noise, to be sure of its frequency or that it's real."]}, "run_times": {"this_property": ["Drawing of randomly displaced supercells: 3 s on 4 vCPUs (AMD EPYC).", "r²SCAN single point, 64 runs: from 10 s (88 atoms, 4 k-points) to 36 s (110 atoms, 2×2×2 k-mesh) on 16 vCPUs (AMD EPYC), summing to 20 min.", "r²SCAN single point, 10 runs (66 atoms, 4 k-points): 17 to 24 s each on 4 vCPUs (AMD EPYC), summing to 3.6 min.", "r²SCAN DFPT permittivity and Born charges with their ground state (22 atoms, 36 k-points, further k-points of its own for the field's response): 19 s on 16 vCPUs (AMD EPYC).", "phono3py and FourPhonon, phonon Boltzmann transport with three-phonon scattering and randomly sampled four-phonon processes, after a fit of force constants to given forces (22 atoms, 250 three-phonon q-points): 6.4 min on 16 vCPUs (AMD EPYC).", "Together these used 7.4 vCPU-hours."]}}